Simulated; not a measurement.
{"formula": "La3AgSnS7", "space_group": "P6_3", "property": "pair of antisites", "of": {"defect": "two of Ag, La and Sn on each other's sites", "charge": 0}, "method": {"name": "r²SCAN supercell, relaxed in a fixed cell", "program": "dft", "known_error": "It wasn't checked against measurement; in our tests larger cells changed it by up to 0.52 eV, and may change it by more where the two atoms aren't neighbours or leave their sites."}, "notes": ["Only the neutral defect was calculated, though in a crystal with a gap a charged one may cost less.", "The values leave out spin–orbit coupling.", "The remaining notes are on the crystal's structure and ground state.", "r²SCAN puts Cu's and Ag's filled d levels too high, so such a compound's gap is typically 0.6 to 1.1 eV too narrow, and can close."], "values": {"energy_to_exchange_two_nearby_atoms_eV": null}, "structure": {"cell": {"a": 10.486, "c": 6.049}, "sites": [["Ag", "2a", 0, 0, 0], ["La", "6c", 0.1311, 0.359, 0.0654], ["Sn", "2b", "1/3", "2/3", 0.6435], ["S", "2b", "1/3", "2/3", 0.2541], ["S", "6c", 0.0953, 0.5788, 0.8108], ["S", "6c", 0.1003, 0.2664, 0.5392]], "relaxed_in": "r²SCAN", "starting_structure": "a calculated one from the Materials Project"}, "ground_state": {"method": "r²SCAN", "program": "dft", "energy_above_hull_meV_per_atom": 0, "magnetic_order": "none"}, "notes_on_the_results": {"notes": ["Its energy isn't settled. A pair that lies 0.50 eV above the cheapest fails a check. Of the 39 atoms over 5.3 Å away, it moves 2 by more than the 0.5 Å that is allowed. The largest such move is Ag's 0.84 Å, so the supercell may be too small for it, or the crystal unstable. In a supercell of 72 atoms that repeats every 10.5 Å, the calculation gave 2.25 eV for the exchange of Ag–La (4.22 Å). A lone swap's energy in this crystal may be very different, so nothing here counts as a value. A learned potential (PET-OMat) gave DFT its first guess."]}, "run_times": {"this_property": ["The learned potential PET-OMat, relaxations of a supercell with an antisite pair, 2 runs (72 atoms): 1.7 min (2 defect positions) and 1.7 min (4 defect positions) on 16 vCPUs (AMD EPYC).", "r²SCAN relaxation in a fixed cell, 7 runs (72 atoms, 4 k-points): from 23 s (7 steps) to 94 s (11 steps) on 16 vCPUs (AMD EPYC), summing to 5.2 min.", "r²SCAN single point, 12 runs (72 atoms): from 17 s (4 k-points, spin-polarised) to 53 s (18 k-points) on 16 vCPUs (AMD EPYC), summing to 6.5 min.", "r²SCAN single point, 2 runs (24 atoms): 16 s (12 k-points) and 36 s (54 k-points) on 4 vCPUs (AMD EPYC).", "Together these used 4.1 vCPU-hours.", "Its runs, timed or not, include those on the perfect crystal."]}}